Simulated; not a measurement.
{"formula": "BaPt3P3", "space_group": "Pm-3n", "property": "plasma frequency and Fermi velocity", "method": {"name": "r²SCAN", "program": "The DFT code and BoltzTraP2 26.3.1", "known_error": "In our tests on 28 metals, its plasma frequencies missed the measured ones by 13% in the median and were mostly too high, most of all in the magnets Fe and FeSn, at 1.7 and 2.6 times the measured."}, "notes": ["BoltzTraP2 interpolated the bands from 3311 irreducible k-points. The sums over the Fermi surface are at 300 K, without spin–orbit coupling. The plasma frequency is Drude's, unscreened. All electrons are taken to have one mean free path λ, which isn't calculated. Correlations that make electrons heavier are left out."], "structure": {"cell": {"a": 6.611}, "sites": [["Ba", "2a", 0, 0, 0], ["Pt", "6c", 0.25, 0, 0.5], ["P", "6d", 0.25, 0.5, 0]], "relaxed_in": "r²SCAN", "starting_structure": "a calculated one from the Alexandria database"}, "values": {"plasma_frequency_eV": 4.51, "rms_fermi_velocity_1e5_m_per_s": 5.1, "resistivity_times_mean_free_path_1e-16_ohm_m2": 13.4}, "ground_state": {"method": "r²SCAN", "program": "dft", "energy_above_hull_meV_per_atom": 96, "magnetic_order": "none"}, "notes_on_the_results": {"notes": ["On their own k-mesh, these sums have 0.62 states per eV and atom at the Fermi level."]}, "run_times": {"this_property": ["r²SCAN single point with band energies (14 atoms, 256 k-points, bands at 19 k-points): 12 s on 4 vCPUs (Intel Xeon).", "r²SCAN single point with band energies, 15 runs (14 atoms, 256 k-points): from 5 s (bands at 40 k-points) to 53 s (bands at 620 k-points) on 16 vCPUs, summing to 7.0 min.", "BoltzTraP2, band interpolation and Boltzmann transport, 6 runs (14 atoms, 9 bands): from 4 s (19 irreducible k-points) to 33 s (1,240 irreducible k-points) on 4 vCPUs (Intel Xeon), summing to 71 s.", "BoltzTraP2, band interpolation and Boltzmann transport (14 atoms, 9 bands, 3,311 irreducible k-points): 2.6 min on 32 vCPUs (AMD EPYC).", "Together these used 3.3 vCPU-hours."]}}